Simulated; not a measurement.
{"step": "Ni(tmeda)Cl2* + Si* → Ni(tmeda)Cl* + SiCl*", "abbreviations": {"tmeda": "tetramethylethylenediamine, C6H16N2"}, "face": "δ-Ni₂Si(100)", "about": "Part of a network of reactions for the thermal atomic layer deposition of Ni2Si on itself. The slab was cut from the crystal at rev-vdW-DF2's lattice (a = 5.016, b = 3.715, c = 7.040 Å), and is 6.9 Å thick, with its lowest 44% of atoms held and Ni outermost. In rev-vdW-DF2 it had the lowest surface energy, by only 1 to 3%, of 57 endings of 9 low-index faces that aren't polar, each in its smallest cell, at chemical potentials midway between those of the film's equilibria with its two neighbouring solids. In rev-vdW-DF2's tests of this slab with Cl, CO and an adatom, a finer k-mesh than the energies' moved an energy of adsorption by up to 0.007 eV (0.5%), a wider cell (where the site was the same) by 0.009 eV (0.7%), and more held layers by 0.07 eV (5.0%), where the percentages are of those energies' mean size. The film is taken to be this form of the crystal, though it may grow in another, or be amorphous.", "method": "Plane-wave PAW DFT in our DFT code. rev-vdW-DF2 made the structures and vibrations, from starts that learned potentials proposed, and r²SCAN+rVV10, optB88-vdW and RPBE are single points on those structures. optB88-vdW is close kin to rev-vdW-DF2, so their agreement shows little, and RPBE has no dispersion, so it binds large fragments too weakly. A star marks what is adsorbed. Each fragment is alone in its cell on a clean face, where a film that grows is crowded and rough. Energies are electronic, with no zero-point energy unless they say so. The slab is Ni72Si36, with its lowest 48 atoms held, in a cell of 1.57 nm² by 25 Å, with a dipole correction. Its k-mesh is 2×2 shifted for structures and 2×2 shifted for energies, which are extrapolated from a Gaussian smearing of 0.2 eV. Each energy had a search for lower electronic states. rev-vdW-DF2's also tested for a magnet, and the other methods have spin only where it found one. Wavenumbers are with the slab held still, so by the reduced mass the stretch of a bond to one of its atoms is too low, by up to about half where that atom is much the lighter. Reactants and products are each at their lowest found, and apart, from runs that aren't among those timed here. For a metal complex that any cycle doses, a whole silane, H2, O2, O3 and N2O, that is only among the forms in which it lands from the gas. Atoms count as bonded within 1.22 times the sum of their covalent radii plus 0.1 Å, and hollows of different stacking aren't told apart.", "search": "The learned potential PET-MAD began 18 scans and 40 guesses with the bonds half made, and refined the lowest, which it also tried at 24 other places. Another learned potential climbed from 32 copies of the lowest tops. DFT tried 2 of the lowest paths, and a lower one may exist. Moves between sites and conformers are taken to be faster than the step. One calculator jumped between all these structures, which is the likely cause of any warning on its trajectory's energy.", "known_errors": ["Against 15 barriers of small molecules on Ru, Rh, Ir and NiAl, derived from measurements (three are those of functionals that match molecular beams, one of them RPBE), the mean absolute error was 0.41 eV (46% of the mean size) in rev-vdW-DF2, 0.50 (55%) in r²SCAN+rVV10, 0.35 (39%) in optB88-vdW and 0.16 (18%) in RPBE. On average rev-vdW-DF2 put the 7 from the gas 0.56 eV (77%) too low, the 5 splittings on the surface 0.29 eV (31%) too low and the 3 recombinations 0.28 eV (22%) too high. In rev-vdW-DF2, 29 differences between them of over 0.2 eV (0.87 on average) were 58% off, and 86% had the right sign. So rev-vdW-DF2 missed our pass mark (0.2 eV and 25%, with differences under 50% off and 85% right in sign). RPBE met it. Trends between faces are barely tested. No measured case had a halogen, a precursor or a large ligand, or was on Mo or a silicide.", "In all 26 whole reactions that were checked against tabulated enthalpies (of metal halides, carbonyls and RuO₄), all four methods put the way from the gaseous precursor to the film too far uphill, by a mean 1.6 to 1.9 eV a molecule (47% to 57% of the mean size). Their spread doesn't show this error, and how it's shared among the steps is unknown.", "A random 162 steps were searched again on PET-MAD alone, about three times as hard and from another seed. In rev-vdW-DF2 its top was over 0.1 eV lower (about 14% of a typical barrier) in 24, and that much higher in 11. Only 10 of the lower ones were converged saddles that lead to the products, and those were at most 0.5 eV lower.", "As a test of the program alone, VASP made r²SCAN+rVV10 single points on the same structures for 1099 steps of smaller fragments without spin. Its barriers differed from our DFT code's by a mean 0.004 eV (0.6% of their mean size), and by at most 0.03."], "outcome": "The top is a saddle that was converged on DFT's forces, with a negative curvature along its mode. DFT relaxations from its two sides gave the structures before and after it. Those could stop at 0.05 eV/Å, so either may be a shelf and no true minimum.", "top_above_the_reactants_eV": {"rev-vdW-DF2": 0.81, "r²SCAN+rVV10": 0.61, "optB88-vdW": 0.83, "RPBE": 1.03, "range": "0.42 eV, 51% of their mean size (0.22 eV without RPBE)"}, "reaction_energy_eV": {"rev-vdW-DF2": -1.16, "r²SCAN+rVV10": -1.18, "optB88-vdW": -1.0, "RPBE": -0.97, "range": "0.21 eV, 19% of their mean size (0.18 eV without RPBE)", "signs": "agree"}, "rates": {"about": "By transition-state theory, at kT/h over the highest in free energy of the top and the two sides, with no tunnelling, diffusion or count of equivalent paths. Where two fragments meet, a constant is per site, and is to be multiplied by both coverages. The adsorbate's atoms vibrate harmonically on a rigid slab, with imaginary modes and those under 50 cm⁻¹ raised to that, which understates the entropy of what is loosely bound.", "°C": [200, 300, 400], "forward": {"rev-vdW-DF2_zero_point_change_to_the_top_eV": -0.05, "rev-vdW-DF2_prefactor_over_the_top_at_300_°C_per_s": "2.0e+13", "log10_rate_constant_per_s": {"rev-vdW-DF2": [5.1, 6.6, 7.6], "r²SCAN+rVV10": [7.3, 8.4, 9.1], "optB88-vdW": [5.0, 6.5, 7.5], "RPBE": [2.8, 4.7, 6.0], "range": [4.5, 3.7, 3.1], "range_without_RPBE": [2.3, 1.9, 1.6]}}, "backward": {"rev-vdW-DF2_zero_point_change_to_the_top_eV": 0.0, "rev-vdW-DF2_prefactor_over_the_top_at_300_°C_per_s": "4.7e+12", "log10_rate_constant_per_s": {"rev-vdW-DF2": [-8.5, -4.7, -2.1], "r²SCAN+rVV10": [-6.4, -3.1, -0.7], "optB88-vdW": [-6.9, -3.4, -1.0], "RPBE": [-8.7, -4.9, -2.3], "range": [2.3, 1.8, 1.6], "range_without_RPBE": [2.1, 1.6, 1.4]}}}, "in_rev-vdW-DF2": {"apart": {"Ni(tmeda)Cl2*": "Cl to 1 Ni (×2)", "Si*": "Si to 4 Ni and 1 Si", "Ni(tmeda)Cl*": "Ni to 2 Ni and 2 Si; N to 1 Ni; Cl to 2 Ni", "SiCl*": "Si to 4 Ni and 1 Si"}, "along_the_path": {"before": {"eV_against_the_top_on_the_structures_mesh": -0.59, "parting_Ni1–Cl26_Å": 2.23, "forming_Cl26–Si28_Å": 3.36, "bonded": "Cl to 1 Ni (×2); Si to 4 Ni and 1 Si"}, "top": {"eV_against_the_top_on_the_structures_mesh": 0.0, "parting_Ni1–Cl26_Å": 2.81, "forming_Cl26–Si28_Å": 2.34, "bonded": "Ni to 1 Ni and 1 Si; Cl to 1 Ni (×2); Si to 4 Ni and 1 Si"}, "after": {"eV_against_the_top_on_the_structures_mesh": -1.7, "parting_Ni1–Cl26_Å": 5.22, "forming_Cl26–Si28_Å": 2.12, "bonded": "Ni to 3 Ni and 2 Si; N to 1 Ni; Cl to 1 Ni; Si to 4 Ni and 1 Si"}}, "at_the_top": {"bonds_to_the_slab_Å": {"Ni1–Si(s)": [2.46], "Ni1–Ni(s)": [2.7], "Cl26–Ni(s)": [2.33], "Cl27–Ni(s)": [2.21], "Si28–Ni(s)": [2.31, 2.36, 2.49, 2.52], "Si28–Si(s)": [2.4]}, "own_bonds_Å": {"Ni1–N6": 2.08, "C2–N6": 1.47, "N6–C7": 1.49, "N6–C11": 1.49, "C11–C14": 1.51, "C14–N17": 1.48, "N17–C18": 1.47, "N17–C22": 1.47, "Ni1–Cl27": 2.35, "Cl26–Si28": 2.34}, "bader_charge_e": 0.03, "bader_charges_e": {"Ni1": 0.53, "C2": 0.28, "N6": -0.93, "C7": 0.29, "C11": 0.29, "C14": 0.31, "N17": -0.94, "C18": 0.31, "C22": 0.29, "Cl26": -0.59, "Cl27": -0.55, "Si28": 0.47}, "work_function_eV": {"clean": 4.96, "with_it": 3.88}, "d_band_centre_of_the_bonded_atoms_when_clean_eV": -1.46, "moment_of_the_cell_μB": 0.93, "largest_move_of_a_slab_atom_Å": 0.78, "wavenumbers_cm-1": "37i 45 54 59 78 82 94 101 109 119 137 143 149 157 164 201 220 223 239 247 257 286 287 303 317 335 353 395 433 439 465 480 585 767 786 914 943 985 1001 1009 1035 1052 1077 1083 1115 1142 1162 1194 1222 1229 1261 1274 1339 1367 1379 1387 1409 1412 1418 1425 1429 1430 1435 1442 1445 1447 1452 1469 2868 2881 2888 2892 2901 2914 2929 2984 2990 2995 2997 3029 3029 3035 3055 3071", "structure_Å": "Ni1 0.00 0.00 1.89; C2 1.98 -2.30 2.25; H3 1.61 -2.78 1.33; H4 2.39 -3.09 2.92; H5 2.78 -1.60 1.99; N6 0.88 -1.59 2.91; C7 1.39 -1.08 4.21; H8 0.70 -0.37 4.67; H9 2.34 -0.57 4.03; H10 1.57 -1.93 4.90; C11 -0.23 -2.55 3.13; H12 -0.60 -2.86 2.13; H13 0.15 -3.45 3.64; C14 -1.34 -1.92 3.94; H15 -2.20 -2.61 4.01; H16 -0.99 -1.75 4.97; N17 -1.74 -0.62 3.36; C18 -2.12 0.32 4.43; H19 -1.25 0.55 5.06; H20 -2.92 -0.10 5.06; H21 -2.47 1.26 3.98; C22 -2.90 -0.81 2.47; H23 -3.15 0.14 1.98; H24 -2.66 -1.55 1.70; H25 -3.79 -1.17 3.04; Cl26 2.27 1.58 2.41; Cl27 -1.01 2.11 2.03; Si28 4.11 1.31 0.99; Si(s) 0.39 -0.72 -0.43; Ni(s) 1.77 1.11 0.18; Ni(s) -1.44 3.03 0.07; Si(s) 3.91 1.16 -1.39; Ni(s) 3.17 3.12 -0.49; Ni(s) 6.02 1.36 -0.38; Ni(s) 4.67 -0.71 0.02"}}, "notes": ["Ni(tmeda)Cl2* is taken as it lands from the gas, with no full bond from its Ni to the slab. A form with one may be much lower, and may be the one in which it lands on another face.", "Whatever has over nine atoms other than H is in a wider cell than the rest. Each energy is taken against its own cell's clean slab."], "notes_on_the_results": {"doubts": ["Si* moves an atom of the slab by 0.76 Å, so it doesn't simply lie on the face as that was cut.", "The top moves an atom of the slab by 0.78 Å, so it doesn't simply lie on the face as that was cut."]}, "run_times": ["a search for a fragment's poses with the learned potential PET-MAD (135 atoms): 1,835 s on 16 vCPUs (AMD EPYC).", "a search for a step's saddles with the learned potential PET-MAD (136 atoms): 3,344 s on 16 vCPUs (Intel Xeon).", "rev-vdW-DF2 search for a saddle and its ends in our DFT code, with the learned potential PET-MAD choosing the steps, 2 runs (136 atoms): 2,242 to 39,694 s each on 16 vCPUs (AMD EPYC, Intel Xeon).", "rev-vdW-DF2 relaxation of a slab in our DFT code (108 atoms): 70 s on 16 vCPUs (AMD EPYC).", "rev-vdW-DF2 single point on a slab in our DFT code, with a search for lower electronic states, 3 runs (108 to 136 atoms): 65 to 739 s each on 16 vCPUs (AMD EPYC).", "r²SCAN+rVV10 single point on a slab in our DFT code, with a search for lower electronic states, 2 runs (108 to 136 atoms): 272 to 3,376 s each on 16 vCPUs (AMD EPYC, Intel Xeon).", "optB88-vdW single point on a slab in our DFT code, with a search for lower electronic states, 2 runs (108 to 136 atoms): 76 to 449 s each on 16 vCPUs (AMD EPYC).", "RPBE single point on a slab in our DFT code, with a search for lower electronic states, 2 runs (108 to 136 atoms): 70 to 460 s each on 16 vCPUs (AMD EPYC).", "searches for saddles and their ends with a learned potential, and not DFT (136 atoms): 14 s on one shared H100.", "rev-vdW-DF2 force constants of an adsorbate by finite differences in our DFT code, 5 runs (136 atoms): 1,551 to 3,353 s each on 16 vCPUs (AMD EPYC, Intel Xeon)."]}